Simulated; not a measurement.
{"formula": "Ca2AgO2(AsO4)", "space_group": "Cmc2_1", "property": "orbital make-up of the electronic states", "method": {"name": "r²SCAN, with Löwdin's projections of the states", "program": "our DFT code", "known_error": "In our tests on 61 crystals, our DFT code and VASP agreed within 0.05 eV on a centre and 1 point on a share nine times in ten, but another choice of orbitals often changes a share by 10 to 60% of itself, and typically moves a centre by 0.1 eV, or by 0.3 for an early metal's d and 0.7 for a metal's p."}, "notes": ["Our DFT code projects the states on free atoms' orbitals, made orthogonal by Löwdin's method, and our own script averages over energy, so counts and shares are approximate.", "A shell's centre is the mean energy of the middle 80% of its filled states, over all its element's atoms, and its marks are the means around their 10% and 90% points. Its count includes its share of the bonds, so a formally empty shell has one too.", "What a shell has below the lowest energy that is counted, as in the 2s bands of N, O and F, is left out, so its count can be short.", "Energies are from the valence-band top, and states are counted down to −12 eV, or −17 for As 4s. A shell may have gaps between its marks, so its centre is a mean and needn't be a level. Weight in a distant band can pull a mark far out, and the centre too.", "The shares of the highest filled and the lowest empty state are means over any states that are degenerate with them. Those within 0.3 eV can differ, since a flatter band nearby can outweigh that state.", "The rest of the states lies in shells that aren't named, such as most elements' outer s, or in no orbital, as between the atoms. Most metals' empty p shells aren't projected on, so their neighbours' counts and shares take in part of that weight.", "The empty d shell of Ca is projected on for the shares, and not for the counts.", "The d shell of Ca is wide enough to take in part of the neighbours' states, so its weight in the filled states can be too high.", "The remaining notes are on the crystal's structure and ground state.", "In our tests on oxides and fluorides of Cu or Ag that is beyond divalent, the gap in r²SCAN was typically 45 to 65% narrower than HSE06's, which may itself be too wide."], "values": {"filled_shells": {"Ag 4d": {"electrons_per_atom": 9.0, "centre_eV": -4.06, "lower_mark_eV": -5.9, "upper_mark_eV": -1.2}, "As 4s": {"electrons_per_atom": 0.5, "centre_eV": -7.72, "lower_mark_eV": -7.8, "upper_mark_eV": -7.6}, "As 4p": {"electrons_per_atom": 1.2, "centre_eV": -4.25, "lower_mark_eV": -4.6, "upper_mark_eV": -3.2}, "O 2p": {"electrons_per_atom": 5.1, "centre_eV": -2.05, "lower_mark_eV": -5.1, "upper_mark_eV": -0.5}}, "shares_within_0.3_eV_of_the_valence_band_top_percent": {"O 2p": 85, "Ag 4d": 12, "Ca 3d": 2, "the rest": 1}, "shares_within_0.3_eV_of_the_conduction_band_bottom_percent": {"O 2p": 56, "Ag 4d": 35, "Ca 3d": 3, "the rest": 6}, "shares_of_the_highest_filled_state_percent": {"O 2p": 84, "Ag 4d": 14, "Ca 3d": 1, "the rest": 1}, "shares_of_the_lowest_empty_state_percent": {"O 2p": 55, "Ag 4d": 36, "Ca 3d": 3, "the rest": 6}}, "structure": {"cell": {"a": 9.081, "b": 11.52, "c": 5.549}, "sites": [["Ag", "4a", 0, 0.0179, 0], ["Ca", "8b", 0.1904, 0.3827, 0.0171], ["As", "4a", 0, 0.313, 0.5629], ["O", "4a", 0, 0.3092, 0.2592], ["O", "4a", 0, 0.4488, 0.6882], ["O", "8b", 0.1524, 0.2509, 0.6803], ["O", "8b", 0.1556, 0.0133, 0.2539]], "relaxed_in": "r²SCAN", "starting_structure": "a calculated one from the Open Quantum Materials Database"}, "ground_state": {"method": "r²SCAN", "program": "our DFT code", "energy_above_hull_meV_per_atom": 68, "magnetic_order": "none"}, "run_times": {"this_property": ["Our DFT code, r²SCAN single point with density of states, 2 runs (20 atoms, 80 k-points, 640-point k-mesh for the density of states): 48 to 52 s each on 16 vCPUs (AMD EPYC).", "Of these, the runs added for the analysis of the shells (methods run: r²SCAN) used 13 vCPU-minutes.", "Of these, the runs added for the analysis of the band edges (methods run: r²SCAN) used 14 vCPU-minutes.", "A calculation may also rest on runs that weren't added for it."]}}